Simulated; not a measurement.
{"formula": "CaMgCu", "space_group": "P2_1/c", "property": "Bader charges", "method": {"name": "r²SCAN, with Bader's analysis of the density", "program": "our DFT code", "known_error": "In our tests on over 100 crystals, our DFT code's and VASP's mean charges of an element differed by 0.01 e in the median, and by about 0.3 e at most, in perchlorates, where our DFT code's match a calculation with all the electrons."}, "notes": ["A Bader charge is not an oxidation state: in a salt it's usually smaller, and in an alloy it also counts how the atoms share the space.", "Our own script averages the atoms' charges, and gives any maximum of the density on a bond between two like atoms of a non-metal or metalloid to those atoms.", "Electrons between the atoms, as in an electride, count as an atom's unless the density has a maximum there."], "values": {"mean_charges_e": {"Ca": 1.3, "Mg": 0.86, "Cu": -2.16}, "mean_basin_volumes_Å3": {"Ca": 16.0, "Mg": 15.4, "Cu": 37.6}}, "structure": {"cell": {"a": 6.482, "b": 5.716, "c": 7.986, "beta": 111.13}, "sites": [["Ca", "4e", 0.1648, 0.1074, 0.3681], ["Mg", "4e", 0.4178, 0.61, 0.3036], ["Cu", "4e", 0.1764, 0.5999, 0.525]], "relaxed_in": "r²SCAN", "starting_structure": "a calculated one from the Alexandria database"}, "ground_state": {"method": "r²SCAN", "program": "our DFT code", "energy_above_hull_meV_per_atom": 17, "magnetic_order": "none"}, "run_times": {"this_property": ["Our DFT code, r²SCAN single point with Bader charges (12 atoms, 336 k-points): 18 s on 16 vCPUs (Intel Xeon)."]}}